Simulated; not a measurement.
{"series": "O on the dangling bonds in a stack of Si₄O₅N₂ on Si(001)", "what_changes": "the site", "about": "These values are gathered from the members' own records, and the series may have further members that aren't given here. A pair of members is compared in the methods that have both. The methods disagree on it if two put it in opposite orders, each by more than any stated margin, and it's otherwise too close to tell if one is within that margin. Signs are counted likewise. A percentage is null where the mean size is within the margin. Agreement between methods doesn't show that they're right.", "quantities": [{"quantity": "the binding energy against the free atoms or radicals, in eV, with the Fermi level at mid-gap in Si", "methods_and_checks": ["Plane-wave PAW DFT, with waves that fade out about a cutoff of 510 eV and end at 561, the one k-point (¼, ¼, ¼) and 0.01 eV of Gaussian smearing. The meta-GGA r²SCAN and the screened hybrid HSE06 each relaxed all the atoms, at a fixed lattice. The learned potential PET-MAD proposed the forms. Each defect is in its lowest held charge, and a group such as OH is whole unless a note says otherwise. A layer's band edges are calculated apart, in the same functional on a k-mesh, and lined up by the potential at its inner atoms. They are the bulk material's, and lack a thin layer's confinement, though a monolayer's are those of the lone sheet. A crystal's have r²SCAN's shift from spin–orbit coupling, which nothing else has, and a glass's lie in the tails of its bands. Against 10 measured activation energies of H₂'s reaction with dangling bonds and of the H's loss, with zero-point terms, HSE06 was 0.35 eV off on average (16% of their size). That missed our marks, but beat predicting no change between like cases. The others' mean misses were: HISS 0.36 eV (17%), r²SCAN 0.39 eV (18%). At the Si and Ge of a channel, its barriers counted from H₂ in the gas were on average 0.33 eV too low (21%), and its energies to free an H atom 0.48 eV too high (18%). Some of the measured barriers count from H₂ dissolved in the oxide, which could move that first error by 0.1 eV (6%) either way. Those are all in Si, SiGe, SiC or SiO₂, and no other material's, passivant's or step's energy was checked. r²SCAN's anharmonic X–H stretches were on average 2.6% from 12 measured ones, some of them on free surfaces. That failed our check, as it did no better between like cases than predicting no change. Against 10 measured levels of dangling bonds at Si and SiC under SiO₂, HSE06 was 0.58 eV off on average (28% of the gap). That failed our check, as it did no better between like cases than predicting no change. On Si its +1/0 levels were on average 0.31 eV too low (28%), and its 0/−1 levels 0.13 eV too high (12%). On SiC those of a C adatom over a second-layer C, which may not be the measured centre, were 2.01 eV too high (62%). Against 46 measured levels of main-group defects in bulk crystals, placed in the middle of such stacks' channels, HSE06 gave a value for 43, and was 0.13 eV off on average (7% of the gap). That missed our marks, but beat predicting no change between like cases. Against 24 measured levels of transition metals placed likewise, HSE06 was 0.18 eV off on average (13% of the gap). That passed our check. Against 9 measured levels in insulators, which are less surely assigned, HSE06 gave a value for 7, and was 0.54 eV off on average (8% of the insulator's calculated gap), mostly too low. That missed our marks, but beat predicting no change between like cases. Against 36 measured valence offsets at insulators, HSE06 was 0.73 eV off on average (36% of their size), mostly too low. That missed our marks, but beat predicting no change between like cases. HSE06's isotropic hyperfine couplings were a median of 22% from 9 measured ones. That missed our marks, but beat predicting no change between like cases."], "members": [{"member": "a dangling bond on Si, backed by three Si (a centre of the Pb family), at H119, 0.9 Å into the Si from interface 1, Si(001) under Si₄O₅N₂", "note": "The stack was built round an H atom at this site, so a larger passivant may have less room than one that was there as the insulator grew. In HSE06 the passivant isn't only a cap, as it also bonds to other atoms: in charge +1, 0 and −1, Si109. Such a charge's energies aren't those of one bond. With the passivant: In HSE06's charge +1, 0 and −1 the defect's rebonding has left Si110 short of a bond, about 5 Å away and 1.1 Å into the Si from interface 1, Si(001) under Si₄O₅N₂. In charge 0 an unpaired electron is centred there. A carrier on such an atom counts as staying at the defect, but the place given and the model of the images don't follow it there. ", "HSE06": 6.29, "HISS": 6.43, "r²SCAN": 6.55}, {"member": "a dangling bond on Si, backed by three Si (a model of the Pb1 centre), at H122, 1.1 Å into the Si from interface 2, Si(001) under Si₄O₅N₂", "note": "At mid-gap HSE06 has the charge 0 when bare, and −1 with the passivant. The stack was built round an H atom at this site, so a larger passivant may have less room than one that was there as the insulator grew. In HSE06 the passivant isn't only a cap, as it also bonds to other atoms: in charge +1, 0 and −1, Si172. Such a charge's energies aren't those of one bond. With the passivant: In r²SCAN charge +1 lies 0.90 eV lower, by its relaxation alone, once the defect has moved to a site nearby, which isn't counted here. With the passivant: In r²SCAN charge 0 lies 0.73 eV lower, by its relaxation alone, once the defect has moved to a site nearby, which isn't counted here. With the passivant: In HSE06 these atoms have left their sites in the clean stack, by up to 2.1 Å: in charge +1 and 0, O233. The energies and levels of such a charge include that rearrangement.", "HSE06": 5.26, "HISS": 5.17, "r²SCAN": 5.62}, {"member": "a dangling bond on Si, backed by two N and one O, at H148, 4.1 Å into the amorphous Si₄O₅N₂ from interface 1, Si(001) under Si₄O₅N₂", "note": "The stack was built round an H atom at this site, so a larger passivant may have less room than one that was there as the insulator grew. In HSE06 the passivant isn't only a cap, as it also bonds to other atoms: in charge +1, 0 and −1, Si118. Such a charge's energies aren't those of one bond. With the passivant: In HSE06's charge +1, 0 and −1 the defect's rebonding has left Si112 short of a bond, about 5 Å away and 1.0 Å into the Si from interface 1, Si(001) under Si₄O₅N₂. In charge 0 an unpaired electron is centred there. A carrier on such an atom counts as staying at the defect, but the place given and the model of the images don't follow it there. ", "HSE06": 6.38, "HISS": 6.53, "r²SCAN": 6.63}, {"member": "a dangling bond on Si, backed by two N and one O, at H150, 1.9 Å into the amorphous Si₄O₅N₂ from interface 1, Si(001) under Si₄O₅N₂", "note": "At mid-gap HSE06 has the charge +1 when bare, and −1 with the passivant. The stack was built round an H atom at this site, so a larger passivant may have less room than one that was there as the insulator grew. In HSE06 the passivant isn't only a cap, as it also bonds to other atoms: in charge −1, Si161. Such a charge's energies aren't those of one bond.", "HSE06": 6.11, "HISS": 6.06, "r²SCAN": 6.66}], "agreement": {"margin": 0.05, "all methods": {"on_each_member's_sign": {"agree": 4, "disagree": 0}, "on_each_pair's_order": {"agree": 4, "disagree": 1, "too_close_to_tell": 1}}, "HISS against HSE06": {"on_each_member's_sign": {"agree": 4, "disagree": 0}, "on_each_pair's_order": {"agree": 6, "disagree": 0}, "mean_difference": 0.0375, "mean_absolute_difference_as_percent_of_the_mean_size": 1.8, "mean_absolute_difference_in_changes_between_members_as_percent_of_their_mean_size": 25.7}, "r²SCAN against HSE06": {"on_each_member's_sign": {"agree": 4, "disagree": 0}, "on_each_pair's_order": {"agree": 4, "disagree": 1, "too_close_to_tell": 1}, "mean_difference": 0.355, "mean_absolute_difference_as_percent_of_the_mean_size": 5.9, "mean_absolute_difference_in_changes_between_members_as_percent_of_their_mean_size": 28.2}}}, {"quantity": "the energy that passivation takes up, in eV, with atoms exchanged with their elements and the Fermi level at mid-gap in Si", "methods_and_checks": ["Plane-wave PAW DFT, with waves that fade out about a cutoff of 510 eV and end at 561, the one k-point (¼, ¼, ¼) and 0.01 eV of Gaussian smearing. The meta-GGA r²SCAN and the screened hybrid HSE06 each relaxed all the atoms, at a fixed lattice. The learned potential PET-MAD proposed the forms. Each defect is in its lowest held charge, and a group such as OH is whole unless a note says otherwise. A layer's band edges are calculated apart, in the same functional on a k-mesh, and lined up by the potential at its inner atoms. They are the bulk material's, and lack a thin layer's confinement, though a monolayer's are those of the lone sheet. A crystal's have r²SCAN's shift from spin–orbit coupling, which nothing else has, and a glass's lie in the tails of its bands. Against 10 measured activation energies of H₂'s reaction with dangling bonds and of the H's loss, with zero-point terms, HSE06 was 0.35 eV off on average (16% of their size). That missed our marks, but beat predicting no change between like cases. The others' mean misses were: HISS 0.36 eV (17%), r²SCAN 0.39 eV (18%). At the Si and Ge of a channel, its barriers counted from H₂ in the gas were on average 0.33 eV too low (21%), and its energies to free an H atom 0.48 eV too high (18%). Some of the measured barriers count from H₂ dissolved in the oxide, which could move that first error by 0.1 eV (6%) either way. Those are all in Si, SiGe, SiC or SiO₂, and no other material's, passivant's or step's energy was checked. r²SCAN's anharmonic X–H stretches were on average 2.6% from 12 measured ones, some of them on free surfaces. That failed our check, as it did no better between like cases than predicting no change. Against 10 measured levels of dangling bonds at Si and SiC under SiO₂, HSE06 was 0.58 eV off on average (28% of the gap). That failed our check, as it did no better between like cases than predicting no change. On Si its +1/0 levels were on average 0.31 eV too low (28%), and its 0/−1 levels 0.13 eV too high (12%). On SiC those of a C adatom over a second-layer C, which may not be the measured centre, were 2.01 eV too high (62%). Against 46 measured levels of main-group defects in bulk crystals, placed in the middle of such stacks' channels, HSE06 gave a value for 43, and was 0.13 eV off on average (7% of the gap). That missed our marks, but beat predicting no change between like cases. Against 24 measured levels of transition metals placed likewise, HSE06 was 0.18 eV off on average (13% of the gap). That passed our check. Against 9 measured levels in insulators, which are less surely assigned, HSE06 gave a value for 7, and was 0.54 eV off on average (8% of the insulator's calculated gap), mostly too low. That missed our marks, but beat predicting no change between like cases. Against 36 measured valence offsets at insulators, HSE06 was 0.73 eV off on average (36% of their size), mostly too low. That missed our marks, but beat predicting no change between like cases. HSE06's isotropic hyperfine couplings were a median of 22% from 9 measured ones. That missed our marks, but beat predicting no change between like cases."], "members": [{"member": "a dangling bond on Si, backed by three Si (a centre of the Pb family), at H119, 0.9 Å into the Si from interface 1, Si(001) under Si₄O₅N₂", "note": "The stack was built round an H atom at this site, so a larger passivant may have less room than one that was there as the insulator grew. In HSE06 the passivant isn't only a cap, as it also bonds to other atoms: in charge +1, 0 and −1, Si109. Such a charge's energies aren't those of one bond. With the passivant: In HSE06's charge +1, 0 and −1 the defect's rebonding has left Si110 short of a bond, about 5 Å away and 1.1 Å into the Si from interface 1, Si(001) under Si₄O₅N₂. In charge 0 an unpaired electron is centred there. A carrier on such an atom counts as staying at the defect, but the place given and the model of the images don't follow it there. ", "HSE06": -3.58, "HISS": -3.9, "r²SCAN": -3.73}, {"member": "a dangling bond on Si, backed by three Si (a model of the Pb1 centre), at H122, 1.1 Å into the Si from interface 2, Si(001) under Si₄O₅N₂", "note": "At mid-gap HSE06 has the charge 0 when bare, and −1 with the passivant. The stack was built round an H atom at this site, so a larger passivant may have less room than one that was there as the insulator grew. In HSE06 the passivant isn't only a cap, as it also bonds to other atoms: in charge +1, 0 and −1, Si172. Such a charge's energies aren't those of one bond. With the passivant: In r²SCAN charge +1 lies 0.90 eV lower, by its relaxation alone, once the defect has moved to a site nearby, which isn't counted here. With the passivant: In r²SCAN charge 0 lies 0.73 eV lower, by its relaxation alone, once the defect has moved to a site nearby, which isn't counted here. With the passivant: In HSE06 these atoms have left their sites in the clean stack, by up to 2.1 Å: in charge +1 and 0, O233. The energies and levels of such a charge include that rearrangement.", "HSE06": -2.54, "HISS": -2.64, "r²SCAN": -2.79}, {"member": "a dangling bond on Si, backed by two N and one O, at H148, 4.1 Å into the amorphous Si₄O₅N₂ from interface 1, Si(001) under Si₄O₅N₂", "note": "The stack was built round an H atom at this site, so a larger passivant may have less room than one that was there as the insulator grew. In HSE06 the passivant isn't only a cap, as it also bonds to other atoms: in charge +1, 0 and −1, Si118. Such a charge's energies aren't those of one bond. With the passivant: In HSE06's charge +1, 0 and −1 the defect's rebonding has left Si112 short of a bond, about 5 Å away and 1.0 Å into the Si from interface 1, Si(001) under Si₄O₅N₂. In charge 0 an unpaired electron is centred there. A carrier on such an atom counts as staying at the defect, but the place given and the model of the images don't follow it there. ", "HSE06": -3.66, "HISS": -4.0, "r²SCAN": -3.81}, {"member": "a dangling bond on Si, backed by two N and one O, at H150, 1.9 Å into the amorphous Si₄O₅N₂ from interface 1, Si(001) under Si₄O₅N₂", "note": "At mid-gap HSE06 has the charge +1 when bare, and −1 with the passivant. The stack was built round an H atom at this site, so a larger passivant may have less room than one that was there as the insulator grew. In HSE06 the passivant isn't only a cap, as it also bonds to other atoms: in charge −1, Si161. Such a charge's energies aren't those of one bond.", "HSE06": -3.4, "HISS": -3.52, "r²SCAN": -3.84}], "agreement": {"margin": 0.05, "all methods": {"on_each_member's_sign": {"agree": 4, "disagree": 0}, "on_each_pair's_order": {"agree": 4, "disagree": 1, "too_close_to_tell": 1}}, "HISS against HSE06": {"on_each_member's_sign": {"agree": 4, "disagree": 0}, "on_each_pair's_order": {"agree": 6, "disagree": 0}, "mean_difference": -0.22, "mean_absolute_difference_as_percent_of_the_mean_size": 6.7, "mean_absolute_difference_in_changes_between_members_as_percent_of_their_mean_size": 26.0}, "r²SCAN against HSE06": {"on_each_member's_sign": {"agree": 4, "disagree": 0}, "on_each_pair's_order": {"agree": 4, "disagree": 1, "too_close_to_tell": 1}, "mean_difference": -0.247, "mean_absolute_difference_as_percent_of_the_mean_size": 7.5, "mean_absolute_difference_in_changes_between_members_as_percent_of_their_mean_size": 27.4}}}, {"quantity": "the level +1/0 with the passivant, in eV over the valence edge of Si", "methods_and_checks": ["Plane-wave PAW DFT, with waves that fade out about a cutoff of 510 eV and end at 561, the one k-point (¼, ¼, ¼) and 0.01 eV of Gaussian smearing. The meta-GGA r²SCAN and the screened hybrid HSE06 each relaxed all the atoms, at a fixed lattice. The learned potential PET-MAD proposed the forms. Each defect is in its lowest held charge, and a group such as OH is whole unless a note says otherwise. A layer's band edges are calculated apart, in the same functional on a k-mesh, and lined up by the potential at its inner atoms. They are the bulk material's, and lack a thin layer's confinement, though a monolayer's are those of the lone sheet. A crystal's have r²SCAN's shift from spin–orbit coupling, which nothing else has, and a glass's lie in the tails of its bands. Against 10 measured activation energies of H₂'s reaction with dangling bonds and of the H's loss, with zero-point terms, HSE06 was 0.35 eV off on average (16% of their size). That missed our marks, but beat predicting no change between like cases. The others' mean misses were: HISS 0.36 eV (17%), r²SCAN 0.39 eV (18%). At the Si and Ge of a channel, its barriers counted from H₂ in the gas were on average 0.33 eV too low (21%), and its energies to free an H atom 0.48 eV too high (18%). Some of the measured barriers count from H₂ dissolved in the oxide, which could move that first error by 0.1 eV (6%) either way. Those are all in Si, SiGe, SiC or SiO₂, and no other material's, passivant's or step's energy was checked. r²SCAN's anharmonic X–H stretches were on average 2.6% from 12 measured ones, some of them on free surfaces. That failed our check, as it did no better between like cases than predicting no change. Against 10 measured levels of dangling bonds at Si and SiC under SiO₂, HSE06 was 0.58 eV off on average (28% of the gap). That failed our check, as it did no better between like cases than predicting no change. On Si its +1/0 levels were on average 0.31 eV too low (28%), and its 0/−1 levels 0.13 eV too high (12%). On SiC those of a C adatom over a second-layer C, which may not be the measured centre, were 2.01 eV too high (62%). Against 46 measured levels of main-group defects in bulk crystals, placed in the middle of such stacks' channels, HSE06 gave a value for 43, and was 0.13 eV off on average (7% of the gap). That missed our marks, but beat predicting no change between like cases. Against 24 measured levels of transition metals placed likewise, HSE06 was 0.18 eV off on average (13% of the gap). That passed our check. Against 9 measured levels in insulators, which are less surely assigned, HSE06 gave a value for 7, and was 0.54 eV off on average (8% of the insulator's calculated gap), mostly too low. That missed our marks, but beat predicting no change between like cases. Against 36 measured valence offsets at insulators, HSE06 was 0.73 eV off on average (36% of their size), mostly too low. That missed our marks, but beat predicting no change between like cases. HSE06's isotropic hyperfine couplings were a median of 22% from 9 measured ones. That missed our marks, but beat predicting no change between like cases."], "members": [{"member": "a dangling bond on Si, backed by three Si (a centre of the Pb family), at H119, 0.9 Å into the Si from interface 1, Si(001) under Si₄O₅N₂", "note": "The stack was built round an H atom at this site, so a larger passivant may have less room than one that was there as the insulator grew. In HSE06 the passivant isn't only a cap, as it also bonds to other atoms: in charge +1, 0 and −1, Si109. Such a charge's energies aren't those of one bond. With the passivant: In HSE06's charge +1, 0 and −1 the defect's rebonding has left Si110 short of a bond, about 5 Å away and 1.1 Å into the Si from interface 1, Si(001) under Si₄O₅N₂. In charge 0 an unpaired electron is centred there. A carrier on such an atom counts as staying at the defect, but the place given and the model of the images don't follow it there. ", "HSE06": 0.2, "HISS": 0.33, "TASK": -0.11, "r²SCAN": -0.06}, {"member": "a dangling bond on Si, backed by three Si (a model of the Pb1 centre), at H122, 1.1 Å into the Si from interface 2, Si(001) under Si₄O₅N₂", "note": "In HSE06 these two charges are never the lowest together. The stack was built round an H atom at this site, so a larger passivant may have less room than one that was there as the insulator grew. In HSE06 the passivant isn't only a cap, as it also bonds to other atoms: in charge +1, 0 and −1, Si172. Such a charge's energies aren't those of one bond. With the passivant: In r²SCAN charge +1 lies 0.90 eV lower, by its relaxation alone, once the defect has moved to a site nearby, which isn't counted here. With the passivant: In r²SCAN charge 0 lies 0.73 eV lower, by its relaxation alone, once the defect has moved to a site nearby, which isn't counted here. With the passivant: In HSE06 these atoms have left their sites in the clean stack, by up to 2.1 Å: in charge +1 and 0, O233. The energies and levels of such a charge include that rearrangement.", "HSE06": 0.18, "HISS": 0.34, "TASK": -0.09, "r²SCAN": -0.09}, {"member": "a dangling bond on Si, backed by two N and one O, at H148, 4.1 Å into the amorphous Si₄O₅N₂ from interface 1, Si(001) under Si₄O₅N₂", "note": "The stack was built round an H atom at this site, so a larger passivant may have less room than one that was there as the insulator grew. In HSE06 the passivant isn't only a cap, as it also bonds to other atoms: in charge +1, 0 and −1, Si118. Such a charge's energies aren't those of one bond. With the passivant: In HSE06's charge +1, 0 and −1 the defect's rebonding has left Si112 short of a bond, about 5 Å away and 1.0 Å into the Si from interface 1, Si(001) under Si₄O₅N₂. In charge 0 an unpaired electron is centred there. A carrier on such an atom counts as staying at the defect, but the place given and the model of the images don't follow it there. ", "HSE06": 0.22, "HISS": 0.33, "TASK": -0.09, "r²SCAN": -0.07}], "agreement": {"margin": 0.05, "HISS against HSE06": {"on_each_member's_sign": {"agree": 3, "disagree": 0}, "on_each_pair's_order": {"agree": 0, "disagree": 0, "too_close_to_tell": 3}, "mean_difference": 0.133, "mean_absolute_difference_as_percent_of_the_mean_size": 66.7, "mean_absolute_difference_in_changes_between_members_as_percent_of_their_mean_size": null}, "TASK against HSE06": {"on_each_member's_sign": {"agree": 0, "disagree": 3}, "on_each_pair's_order": {"agree": 0, "disagree": 0, "too_close_to_tell": 3}, "mean_difference": -0.297, "mean_absolute_difference_as_percent_of_the_mean_size": 148.3, "mean_absolute_difference_in_changes_between_members_as_percent_of_their_mean_size": null}, "r²SCAN against HSE06": {"on_each_member's_sign": {"agree": 0, "disagree": 3}, "on_each_pair's_order": {"agree": 0, "disagree": 0, "too_close_to_tell": 3}, "mean_difference": -0.273, "mean_absolute_difference_as_percent_of_the_mean_size": 136.7, "mean_absolute_difference_in_changes_between_members_as_percent_of_their_mean_size": null}}}, {"quantity": "the level 0/−1 with the passivant, in eV over the valence edge of Si", "methods_and_checks": ["Plane-wave PAW DFT, with waves that fade out about a cutoff of 510 eV and end at 561, the one k-point (¼, ¼, ¼) and 0.01 eV of Gaussian smearing. The meta-GGA r²SCAN and the screened hybrid HSE06 each relaxed all the atoms, at a fixed lattice. The learned potential PET-MAD proposed the forms. Each defect is in its lowest held charge, and a group such as OH is whole unless a note says otherwise. A layer's band edges are calculated apart, in the same functional on a k-mesh, and lined up by the potential at its inner atoms. They are the bulk material's, and lack a thin layer's confinement, though a monolayer's are those of the lone sheet. A crystal's have r²SCAN's shift from spin–orbit coupling, which nothing else has, and a glass's lie in the tails of its bands. Against 10 measured activation energies of H₂'s reaction with dangling bonds and of the H's loss, with zero-point terms, HSE06 was 0.35 eV off on average (16% of their size). That missed our marks, but beat predicting no change between like cases. The others' mean misses were: HISS 0.36 eV (17%), r²SCAN 0.39 eV (18%). At the Si and Ge of a channel, its barriers counted from H₂ in the gas were on average 0.33 eV too low (21%), and its energies to free an H atom 0.48 eV too high (18%). Some of the measured barriers count from H₂ dissolved in the oxide, which could move that first error by 0.1 eV (6%) either way. Those are all in Si, SiGe, SiC or SiO₂, and no other material's, passivant's or step's energy was checked. r²SCAN's anharmonic X–H stretches were on average 2.6% from 12 measured ones, some of them on free surfaces. That failed our check, as it did no better between like cases than predicting no change. Against 10 measured levels of dangling bonds at Si and SiC under SiO₂, HSE06 was 0.58 eV off on average (28% of the gap). That failed our check, as it did no better between like cases than predicting no change. On Si its +1/0 levels were on average 0.31 eV too low (28%), and its 0/−1 levels 0.13 eV too high (12%). On SiC those of a C adatom over a second-layer C, which may not be the measured centre, were 2.01 eV too high (62%). Against 46 measured levels of main-group defects in bulk crystals, placed in the middle of such stacks' channels, HSE06 gave a value for 43, and was 0.13 eV off on average (7% of the gap). That missed our marks, but beat predicting no change between like cases. Against 24 measured levels of transition metals placed likewise, HSE06 was 0.18 eV off on average (13% of the gap). That passed our check. Against 9 measured levels in insulators, which are less surely assigned, HSE06 gave a value for 7, and was 0.54 eV off on average (8% of the insulator's calculated gap), mostly too low. That missed our marks, but beat predicting no change between like cases. Against 36 measured valence offsets at insulators, HSE06 was 0.73 eV off on average (36% of their size), mostly too low. That missed our marks, but beat predicting no change between like cases. HSE06's isotropic hyperfine couplings were a median of 22% from 9 measured ones. That missed our marks, but beat predicting no change between like cases."], "members": [{"member": "a dangling bond on Si, backed by three Si (a centre of the Pb family), at H119, 0.9 Å into the Si from interface 1, Si(001) under Si₄O₅N₂", "note": "The stack was built round an H atom at this site, so a larger passivant may have less room than one that was there as the insulator grew. In HSE06 the passivant isn't only a cap, as it also bonds to other atoms: in charge +1, 0 and −1, Si109. Such a charge's energies aren't those of one bond. With the passivant: In HSE06's charge +1, 0 and −1 the defect's rebonding has left Si110 short of a bond, about 5 Å away and 1.1 Å into the Si from interface 1, Si(001) under Si₄O₅N₂. In charge 0 an unpaired electron is centred there. A carrier on such an atom counts as staying at the defect, but the place given and the model of the images don't follow it there. ", "HSE06": 1.02, "HISS": 1.37, "TASK": 0.85, "r²SCAN": 0.78}, {"member": "a dangling bond on Si, backed by three Si (a model of the Pb1 centre), at H122, 1.1 Å into the Si from interface 2, Si(001) under Si₄O₅N₂", "note": "In HSE06 these two charges are never the lowest together. The stack was built round an H atom at this site, so a larger passivant may have less room than one that was there as the insulator grew. In HSE06 the passivant isn't only a cap, as it also bonds to other atoms: in charge +1, 0 and −1, Si172. Such a charge's energies aren't those of one bond. With the passivant: In r²SCAN charge +1 lies 0.90 eV lower, by its relaxation alone, once the defect has moved to a site nearby, which isn't counted here. With the passivant: In r²SCAN charge 0 lies 0.73 eV lower, by its relaxation alone, once the defect has moved to a site nearby, which isn't counted here. With the passivant: In HSE06 these atoms have left their sites in the clean stack, by up to 2.1 Å: in charge +1 and 0, O233. The energies and levels of such a charge include that rearrangement.", "HSE06": -0.06, "HISS": 0.11, "TASK": -0.38, "r²SCAN": -0.29}, {"member": "a dangling bond on Si, backed by two N and one O, at H148, 4.1 Å into the amorphous Si₄O₅N₂ from interface 1, Si(001) under Si₄O₅N₂", "note": "The stack was built round an H atom at this site, so a larger passivant may have less room than one that was there as the insulator grew. In HSE06 the passivant isn't only a cap, as it also bonds to other atoms: in charge +1, 0 and −1, Si118. Such a charge's energies aren't those of one bond. With the passivant: In HSE06's charge +1, 0 and −1 the defect's rebonding has left Si112 short of a bond, about 5 Å away and 1.0 Å into the Si from interface 1, Si(001) under Si₄O₅N₂. In charge 0 an unpaired electron is centred there. A carrier on such an atom counts as staying at the defect, but the place given and the model of the images don't follow it there. ", "HSE06": 0.98, "HISS": 1.3, "TASK": 0.84, "r²SCAN": 0.74}], "agreement": {"margin": 0.05, "HISS against HSE06": {"on_each_member's_sign": {"agree": 2, "disagree": 1}, "on_each_pair's_order": {"agree": 2, "disagree": 0, "too_close_to_tell": 1}, "mean_difference": 0.28, "mean_absolute_difference_as_percent_of_the_mean_size": 40.8, "mean_absolute_difference_in_changes_between_members_as_percent_of_their_mean_size": 16.7}, "TASK against HSE06": {"on_each_member's_sign": {"agree": 3, "disagree": 0}, "on_each_pair's_order": {"agree": 2, "disagree": 0, "too_close_to_tell": 1}, "mean_difference": -0.21, "mean_absolute_difference_as_percent_of_the_mean_size": 30.6, "mean_absolute_difference_in_changes_between_members_as_percent_of_their_mean_size": 16.7}, "r²SCAN against HSE06": {"on_each_member's_sign": {"agree": 3, "disagree": 0}, "on_each_pair's_order": {"agree": 2, "disagree": 0, "too_close_to_tell": 1}, "mean_difference": -0.237, "mean_absolute_difference_as_percent_of_the_mean_size": 34.5, "mean_absolute_difference_in_changes_between_members_as_percent_of_their_mean_size": 0.9}}}]}